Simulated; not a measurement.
{"formula": "La4MgIr", "space_group": "F-43m", "property": "surface energy and work function", "of": {"face": "(1 0 0)", "terminations": ["2 Mg, with La at 0.26 Å beneath it as cut", "2 Ir, with 2 La at 0.20 Å beneath it as cut"]}, "method": {"name": "r²SCAN on a slab", "program": "dft", "known_error": "In our r²SCAN tests, work functions were 0.2 eV too low on average and up to 0.7 (37 faces of 16 crystals), and five elements' mean surface energies within 21% of measurement; compounds' are untested."}, "notes": ["The surface stress is rough: in our test on one face of a metal, it went from 0.8 to 1.9 N/m with the mesh and the thickness.", "The slab's two sides differ, so its energy and stress are their means, and any pair of numbers is in the order of the terminations.", "The slab is bare and stoichiometric. A learned potential (PET-OMat) chose its cut and starting positions, from which r²SCAN relaxed it, with its middle held. A reconstruction may have been missed, and no other thickness was tried.", "The values leave out spin–orbit coupling."], "structure": {"cell": {"a": 14.417}, "sites": [["La", "16e", 0.0949, 0.0949, 0.0949], ["La", "24f", 0.3098, 0, 0], ["La", "24g", 0.5615, 0.25, 0.25], ["Mg", "16e", 0.3278, 0.3278, 0.3278], ["Ir", "16e", 0.891, 0.891, 0.891]], "relaxed_in": "r²SCAN", "starting_structure": "a calculated one from the Materials Project", "slab": {"atoms": 48, "thickness_A": 14.4, "surface_cell": {"a": 10.19, "b": 10.19, "gamma": 90.0}}}, "values": {"mean_surface_energy_J_per_m2": 0.89, "work_function_eV": [3.11, 3.04], "mean_tensile_surface_stress_averaged_over_directions_N_per_m": 0.6, "outer_atoms_move_out_from_slab_middle_A": [{"Mg": -0.17}, {"Ir": -0.43}]}, "ground_state": {"method": "r²SCAN", "program": "dft", "energy_above_hull_meV_per_atom": 0, "magnetic_order": "none"}, "notes_on_the_results": {"notes": ["The cut breaks 17.3 La–La (3.65 to 3.88 Å), 11.5 La–Mg (3.52 to 3.72 Å) and 5.8 La–Ir (2.95 to 3.65 Å) bonds per nm², for the two new faces together.", "Another cut of this face gives 0.92 J/m², as the mean of its two sides."]}, "run_times": {"this_property": ["The learned potential PET-OMat, first guess at the structure, which DFT may not use (24 atoms): 10 s on 4 vCPUs (AMD EPYC).", "The learned potential PET-OMat, screening and relaxations of candidate slabs, 3 runs (at most 112 atoms): from 38 s (1 face) to 2.1 min (8 faces) on 16 vCPUs, summing to 4.1 min.", "r²SCAN relaxation in a fixed cell, 4 runs (cell with vacuum): from 2.7 min (48 atoms, 16 k-points, 6 steps) to 9.5 min (72 atoms, 12 k-points, 8 steps) on 16 vCPUs (Intel Xeon), summing to 22 min.", "r²SCAN single point, 8 runs: from 1.7 min (48 atoms, 36 k-points, cell with vacuum) to 9.1 min (96 atoms, 18 k-points, cell with vacuum) on 16 vCPUs, summing to 43 min.", "r²SCAN relaxation in a fixed cell, unfinished (96 atoms, 12 k-points, cell with vacuum): 6.3 h on 16 vCPUs (Intel Xeon).", "Together these used 118 vCPU-hours.", "These runs were for 5 cuts of its faces together."]}}